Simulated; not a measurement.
{"formula": "NaNb6O15F", "space_group": "Amm2", "property": "surface energy and band edges", "of": {"face": "(0 1 1)", "terminations": ["O, with Nb at 0.17 Å beneath it as cut", "O, with Nb at 0.10 Å and O at 0.90 Å beneath it as cut"]}, "method": {"name": "r²SCAN on a slab", "program": "dft"}, "notes": ["The cut breaks 8.6 Nb–O (1.97 to 2.13 Å) and 2.9 Na–O (2.70 Å) bonds per nm², for the two new faces together.", "The slab's two sides differ, so its energy and stress are their means, and any pair of numbers is in the order of the terminations.", "The slab is bare and stoichiometric. A learned potential (PET-OMat) chose its cut.", "The remaining notes are on the crystal's structure and ground state.", "The gap in r²SCAN is typically 20 to 30% too narrow, by our tests."], "caution": "Some of these results are doubtful; see the notes after them.", "values": {"mean_surface_energy_J_per_m2": null, "ionisation_energy_eV": null, "electron_affinity_eV": null}, "structure": {"cell": {"a": 3.891, "b": 10.347, "c": 14.726}, "sites": [["Na", "2a", 0, 0, 0], ["Nb", "2b", 0.5, 0, 0.1862], ["Nb", "2b", 0.5, 0, 0.4052], ["Nb", "4e", 0.5, 0.1794, 0.8471], ["Nb", "4e", 0.5, 0.1836, 0.593], ["O", "2a", 0, 0, 0.1822], ["O", "2b", 0.5, 0, 0.5417], ["O", "2b", 0.5, 0, 0.8917], ["O", "4d", 0, 0.1759, 0.5888], ["O", "4d", 0, 0.1767, 0.8647], ["O", "4e", 0.5, 0.1187, 0.2954], ["O", "4e", 0.5, 0.1325, 0.0906], ["O", "4e", 0.5, 0.1497, 0.7214], ["O", "4e", 0.5, 0.187, 0.4485], ["F", "2a", 0, 0, 0.4048]], "relaxed_in": "r²SCAN", "starting_structure": "a calculated one from the Materials Project", "slab": {"atoms": 69, "thickness_A": 25.4, "surface_cell": {"a": 3.89, "b": 9.0, "gamma": 90.0}}}, "ground_state": {"method": "r²SCAN", "program": "dft", "energy_above_hull_meV_per_atom": 54, "magnetic_order": "none"}, "notes_on_the_results": {"notes": ["As cut, the slab has an electric field inside, from a polar cut or from charge that passes between its sides, and it wasn't relaxed. Another termination of this face needn't have one. Such a field tilts a slab's levels, and makes its energy depend on its thickness. So its figures are unreliable, and none is given as a value."], "on_the_method": {"known_error": "None applies, since it gives no value."}}, "run_times": {"this_property": ["The learned potential PET-OMat, first guess at the structure, which DFT may not use (23 atoms): 8 s on 4 vCPUs (AMD EPYC).", "The learned potential PET-OMat, screening and relaxations of candidate slabs, 5 runs (at most 128 atoms): from 2.0 min (1 face) to 12 min (12 faces) on 16 vCPUs, summing to 24 min.", "r²SCAN single point, 33 runs: from 14 s (46 atoms, 30 k-points) to 14 min (138 atoms, 42 k-points, cell with vacuum) on 16 vCPUs, summing to 2.0 h.", "r²SCAN single point, 8 runs: from 34 s (23 atoms, 48 k-points) to 66 s (46 atoms, 3×3×3 k-mesh) on 4 vCPUs (Intel Xeon), summing to 6.0 min.", "r²SCAN relaxation in a fixed cell, 4 runs (cell with vacuum): from 61 s (46 atoms, 10 k-points, 8 steps) to 3.6 min (115 atoms, 5 k-points, 12 steps) on 16 vCPUs (Intel Xeon), summing to 7.2 min.", "r²SCAN single point with band energies, 2 runs (12 k-points, bands at 21 k-points, cell with vacuum): 88 s (69 atoms) and 5.0 min (115 atoms) on 16 vCPUs (Intel Xeon).", "r²SCAN single point with band energies, 2 runs (23 atoms, bands at 1 k-point): 18 s (32 k-points) and 28 s (54 k-points) on 4 vCPUs (Intel Xeon).", "HSE06 single point with band energies (23 atoms, 54 k-points, bands at 2 k-points): 71 s on 16 vCPUs (Intel Xeon).", "HSE06 single point (46 atoms, 4 k-points, cell with vacuum): 91 s on 16 vCPUs (Intel Xeon).", "Together these used 43 vCPU-hours.", "These runs were for 11 cuts of its faces together."]}}